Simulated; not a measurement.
{"compound": "Ga(PEt3)Cl3", "formula": "C6H15Cl3GaP", "g_per_mol": 294.2, "ligands_with_charges_guessed_from_their_bond_lengths": {"PEt3": "CCP(CC)CC, bound by 1 P", "Cl": "[Cl-], bound by 1 Cl"}, "crystal": "The start is a measured structure (at 143 K, Stefan Nogai and Hubert Schmidbaur, 2002, doi:10.1021/ic0203015; COD 4318452). As it's used here, it's in P2_1/c and is made of molecules, with 4 C6H15Cl3GaP in a primitive cell.", "method": "Plane-wave PAW DFT in VASP 6.6.1, at 520 eV, without spin–orbit coupling. rev-vdW-DF2 relaxed the crystal, with its cell and in its starting symmetry unless a mode at Γ proved clearly unstable, and the free molecule. r²SCAN-D4, r²SCAN+rVV10 and, in all but the dearest crystals, PBE0-D4 are single points on those structures. The compound is taken to stay this crystal and to evaporate whole: melting, other crystal forms, the loss of a ligand and decomposition weren't calculated, so a value doesn't show that it can be sublimed. Each molecule is in a cube that keeps it over 9 Å from its images, with a dipole correction. The crystal's k-mesh is 2×2×2 for its energies, in a primitive cell of 7.2×12.7×13.3 Å, and repeats over at least 10.5 Å for its relaxation. PBE0's exact exchange is cut off at 7 Å in both phases. No larger or smaller molecule was tried in the vapour. Its vibrations weren't calculated, so it has no vapour pressure, and the crystal's stability is untested.", "known_errors": ["In a check against measurements, rev-vdW-DF2 met our marks for enthalpies and temperatures, but missed our mark for changes between like compounds. They're mostly halides, carbonyls, cyclopentadienyls and β-diketonates, with no amide or alkoxide. Some vibrations, single points and gases' shapes were redone after its first scores.", "On 69 measured crystals the enthalpy's mean error was 13% in rev-vdW-DF2, 13% in r²SCAN-D4, 19% in r²SCAN+rVV10 and 11% in PBE0-D4, with biases of +8%, +3%, +17% and +3%. Part of that is the measurements', as two of one compound differ by 13% on average, in the 39 that have several. In rev-vdW-DF2 the change between 92 like pairs was off by 14 kJ/mol (81% of its mean size), with the right sign in 40 of the 53 changes of 10 kJ/mol or more.", "On 29, the kelvins at which a measured pressure is reached were off by 8%, 12%, 8% and 12%, in that order of methods, and the pressures by a mean 1.0, 1.6, 1.0 and 1.7 powers of ten. For the 16 metal-organics, hypothetical packings included, log10 of the calculated pressure over the measured one averaged +1.2, +1.9, +0.1 and +2.4, and 9 M(acac)3's entropies of sublimation were 12 to 20% too high, which r²SCAN+rVV10's high enthalpies offset.", "Hypothetical packings were off by 24% in 25 enthalpies and 15% in 6 temperatures, in rev-vdW-DF2. The worst temperature, ZrBr4's, was off by -44%.", "A second DFT program, our DFT code, repeated 44 early crystals' static energies on the same structures. It differed by a mean 1.5% in r²SCAN+rVV10, but was always lower in rev-vdW-DF2: by 4 to 7% for compounds with carbon, and by up to 18% for halides.", "In small crystals, 680 eV (six tested) or finer grids (five) moved the static energies by 0.6% at most. Another 3 Å on the least vacuum and the mesh's least repeat (eleven) moved them by up to 0.3%, or 2% in SbI3. A larger cell for the vibrations moved six crystals' entropies by up to 1.6%, and their lowest optical modes by up to 7%, but in 39 whose first cell had forces of over 0.04 eV/Å it moved the entropy by up to 6%, and in 17 of those a low mode by 10 to 58%. ", "For a random 30 early molecules of over 35 atoms, a longer search of the gas's shapes, from another seed, gained at most 0.6 kJ/mol (0.3% of the static energy). "], "spin": {"net_unpaired_electrons": "0", "about": "No other spin of the crystal's own molecule was calculated."}, "sublimation": [{"change": "Ga(PEt3)Cl3, crystal → Ga(PEt3)Cl3, gas", "static_energy_kJ_per_mol": {"rev-vdW-DF2": 124.1, "r²SCAN-D4": 116.0, "r²SCAN+rVV10": 125.0, "PBE0-D4": 119.6, "range": "9.0 kJ/mol, 7% of their mean size"}, "enthalpy_at_298_K_kJ_per_mol_guessed_as_2RT_less": {"rev-vdW-DF2": 119.1, "r²SCAN-D4": 111.1, "r²SCAN+rVV10": 120.0, "PBE0-D4": 114.7, "range": "8.9 kJ/mol, 8% of their mean size"}}], "parts_of_the_first_static_energy_kJ_per_mol": {"parting_the_rigid_molecules_in_rev-vdW-DF2": 132.6, "their_relaxing_in_the_gas_in_rev-vdW-DF2": -8.5, "the_D4_term_of_r²SCAN-D4": 52.9, "the_D4_term_of_PBE0-D4": 91.6}, "in_rev-vdW-DF2": {"mean_bonds_Å": {"measured": {"Ga–Cl": 2.178, "Ga–P": 2.353}, "relaxed_crystal": {"Ga–Cl": 2.207, "Ga–P": 2.36}, "gas": {"Ga–Cl": 2.185, "Ga–P": 2.391}}, "crystal": {"density_g_per_cm3": 1.602, "short_contacts_between_molecules_Å": {"Cl···H": 2.66, "C···C": 3.41, "C···H": 2.85, "Ga···C": 4.29}, "space_group": "P2_1/c", "hall_symbol": "-P 2ybc", "cell_Å_and_degrees": [7.228, 12.714, 14.936, 90.0, 117.282, 90.0], "fractional_sites": "Ga 0.7724 0.2627 0.2195; Cl 0.9753 0.3585 0.3511; Cl 0.9353 0.2121 0.1331; Cl 0.4917 0.3514 0.1162; P 0.6658 0.1145 0.2793; C 0.4160 0.0372 0.0847; C 0.4921 0.2453 0.3714; C 0.0772 0.0454 0.3906; C 0.4171 0.0641 0.1847; C 0.6331 0.1493 0.3897; C 0.8600 0.0106 0.3123; H 0.2663 0.0007 0.0333; H 0.5405 0.9816 0.0947; H 0.4352 0.1084 0.0478; H 0.4688 0.2590 0.4383; H 0.3379 0.2347 0.3064; H 0.5642 0.3162 0.3587; H 0.1888 0.9806 0.4060; H 0.1335 0.1131 0.3640; H 0.0804 0.0682 0.4625; H 0.2989 0.1243 0.1739; H 0.3809 0.9948 0.2185; H 0.5696 0.0789 0.4094; H 0.7887 0.1648 0.4525; H 0.8627 0.9869 0.2419; H 0.8032 0.9422 0.3384"}, "gas": {"Ga(PEt3)Cl3": {"search": "The learned potential OrbMol-v2 relaxed 24 shaken starts, with any groups turned, and no other isomer tried. DFT relaxed the shape that it has in the crystal's start, and the potential's lowest. They ended within 0.3 kJ/mol.", "ligand_atoms_at_bonding_distance": "Ga has 3 Cl and 1 P", "dipole_D": 8.68, "structure_Å": "Ga 0.538 0.504 -0.516; Cl -0.821 1.542 -1.875; Cl 1.564 1.824 0.891; Cl 1.853 -0.934 -1.503; P -0.892 -0.835 0.854; C -2.290 1.349 1.939; C 1.207 -1.993 2.323; C -2.013 -2.255 -1.297; C -1.500 0.090 2.311; C -0.033 -2.322 1.485; C -2.364 -1.416 -0.064; H -1.685 2.031 1.323; H -2.583 1.888 2.851; H -3.208 1.109 1.383; H 0.950 -1.436 3.235; H 1.928 -1.393 1.748; H 1.708 -2.922 2.629; H -2.932 -2.531 -1.834; H -1.371 -1.694 -1.991; H -1.493 -3.186 -1.026; H -0.606 0.362 2.895; H -2.103 -0.602 2.926; H -0.764 -2.921 2.057; H 0.255 -2.908 0.597; H -2.913 -0.510 -0.366; H -3.005 -1.976 0.640"}}}, "run_times": ["r²SCAN single point on a molecule, to choose its spin, in VASP (26 atoms): 52 s on 16 vCPUs (AMD EPYC).", "rev-vdW-DF2 relaxation of a crystal and its cell in VASP (104 atoms): 454 s on 16 vCPUs (AMD EPYC).", "single points on a crystal, up to r²SCAN+rVV10, in VASP (104 atoms): 580 s on 16 vCPUs (Intel Xeon).", "single points on a crystal, up to PBE0, in VASP (104 atoms): 3,189 s on 16 vCPUs (AMD EPYC).", "rev-vdW-DF2 single point on a molecule in its crystal's shape, in VASP (26 atoms): 73 s on 16 vCPUs (AMD EPYC).", "a search of a molecule's shapes, with the learned potential OrbMol-v2 (26 atoms): 44 s on 8 vCPUs (AMD EPYC).", "rev-vdW-DF2 relaxation of a molecule in VASP, 2 runs (26 atoms): 217 to 233 s each on 16 vCPUs (Intel Xeon).", "single points on a molecule, up to r²SCAN+rVV10, in VASP (26 atoms): 241 s on 16 vCPUs (Intel Xeon).", "single points on a molecule, up to PBE0, in VASP (26 atoms): 107 s on 16 vCPUs (AMD EPYC)."]}